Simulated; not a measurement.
{"formula": "Sc2OCl2", "space_group": "C2/m", "property": "a calculation that gave no result", "of": {"calculation": "a calculation of field gradients", "settings": {"element": "Cl", "spin_orbit": false}}, "method": {"name": "a calculation of field gradients, for the crystal as relaxed in r²SCAN+rVV10", "program": "dft"}, "notes": ["The remaining notes are on the crystal's structure and ground state.", "r²SCAN+rVV10 can choose the wrong magnetic order, or give one to a crystal that really has none."], "caution": "The crystal's structure or ground state is in some doubt; see the notes after the results.", "structure": {"cell": {"a": 17.978, "b": 3.545, "c": 6.177, "beta": 96.58}, "sites": [["Sc", "4i", 0.1753, 0, 0.3844], ["Sc", "4i", 0.3219, 0, 0.0936], ["O", "4i", 0.2071, 0, 0.0776], ["Cl", "4i", 0.0898, 0, 0.6917], ["Cl", "4i", 0.4182, 0, 0.798]], "relaxed_in": "r²SCAN+rVV10", "starting_structure": "a calculated one from the Alexandria database"}, "ground_state": {"method": "r²SCAN+rVV10", "program": "dft", "energy_above_hull_meV_per_atom": 13, "magnetic_order": "ferrimagnetic", "kind_of_order_is_decided_in_this_method": false}, "notes_on_the_results": {"notes": ["The electrons settled in another state when they were calculated again.", "The remaining notes are on the crystal's structure and ground state.", "The magnetic order is undecided, since a rougher run with opposed spins, which are slight within the atomic spheres, ended near or below parallel spins and wasn't followed up.", "In r²SCAN+rVV10, a gap as narrow as this crystal's is often half the real one, or less."]}, "run_times": {"this_calculation": ["r²SCAN+rVV10 single point with electric field gradients (10 atoms, 288 k-points, spin-polarised): 61 s on 16 vCPUs (Intel Xeon)."]}}